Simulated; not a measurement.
{"formula": "LiCmTe2", "space_group": "R-3m", "property": "band gap", "method": {"name": "HSE06, without phonons or spin–orbit coupling, but for the values that name the coupling", "program": "dft", "known_error": "We have no test on such magnets, and in our tests on four magnetic dioxides of actinides HSE06 missed the measured gap by 0.3 eV on average."}, "notes": ["Whether the gap is direct is judged in the zone of the magnetic cell, which is twice as large as the crystal's primitive cell and folds its bands.", "That is with the moments along c, and is only an estimate, since a magnet's band edges may be other states in the two methods.", "The remaining notes are on the crystal's structure and ground state.", "Nearly all the compounds of Cm from which the hull is built are copies of like elements' compounds, so a missing competing phase is likelier than usual.", "r²SCAN+rVV10 can choose the wrong magnetic order, or give one to a crystal that really has none."], "values": {"band_gap_eV": 1.55, "gap_type": "indirect", "least_direct_gap_eV": 1.85, "band_gap_with_spin_orbit_eV": 1.22}, "structure": {"cell": {"a": 4.394, "c": 21.098}, "sites": [["Li", "3a", 0, 0, 0], ["Cm", "3b", 0, 0, 0.5], ["Te", "6c", 0, 0, 0.253]], "relaxed_in": "r²SCAN+rVV10", "starting_structure": "a guess, made by putting other elements into another crystal's structure, with its cell estimated from like compounds, by learned potentials and a fit to DFT's volumes"}, "ground_state": {"method": "r²SCAN+rVV10", "program": "dft", "energy_above_hull_meV_per_atom": 0, "band_gap_eV": 1.32, "band_gap_with_spin_orbit_eV": 0.99, "magnetic_order": "antiferromagnetic"}, "notes_on_the_results": {"notes": ["The gap with spin–orbit coupling is HSE06's, less the 0.33 eV that the coupling takes from the gap in r²SCAN+rVV10 on this structure."]}, "run_times": {"this_property": ["HSE06 single point with band energies (8 atoms, 36 k-points, bands at 5 k-points, spin-polarised): 3.3 min on 16 vCPUs (Intel Xeon).", "PBEsol+U single point (8 atoms, 12 k-points, spin-polarised): 12 s on 4 vCPUs (Intel Xeon).", "HSE06 single point (8 atoms, 36 k-points, spin-polarised): 2.0 min on 16 vCPUs (Intel Xeon).", "Together these used 86 vCPU-minutes."]}}